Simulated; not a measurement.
{"formula": "Mg3Ir3Cu2B", "space_group": "P-62m", "property": "relaxed structure and formation energy", "method": {"name": "r²SCAN", "program": "our DFT code", "known_error": "On alloys and other crystals with few anions or none in our tests, it missed measured formation enthalpies by 0.05 eV per atom and volumes by 1.5% on average. Its competing phases and elements may have used any of our builds. Put on one zero, their energies agreed within 0.13 meV per atom in nine of ten, but about one magnetic run in fifty ended in another state."}, "notes": ["A learned potential took the relaxation's first steps, and DFT finished it. No distortion of lower symmetry was looked for, except any that an order of spins or orbitals brings, so the crystal may be unstable against one.", "The values with spin–orbit coupling rest on a further run, with no atom moved. All the others leave it out.", "The hull is built from a list of measured and predicted phases of these elements, in the same method. Most of those were relaxed by a learned potential and then loosely by DFT, which in a few left the potential's cell as it was.", "In our tests the cohesive energies of 22 transition metals missed by 0.4 eV per atom on average, and a compound carries its elements' errors in proportion.", "The states at the Fermi level are averaged over about 0.1 eV.", "The formation energy is relative to hcp Mg, fcc Ir, fcc Cu and α-rhombohedral B.", "Our list of phases has no other structure of this formula, so none was compared."], "structure": {"cell": {"a": 6.831, "c": 2.954}, "sites": [["Mg", "3f", 0.3912, 0, 0], ["Ir", "3g", 0.7568, 0, 0.5], ["Cu", "2d", "1/3", "2/3", 0.5], ["B", "1a", 0, 0, 0]], "relaxed_in": "r²SCAN", "before_relaxation": {"source": "a calculated one from the Alexandria database", "space_group": "P-62m", "cell": {"a": 6.909, "c": 2.968}, "sites": [["Mg", "3f", 0.3914, 0, 0], ["Ir", "3g", 0.7575, 0, 0.5], ["Cu", "2d", "1/3", "2/3", 0.5], ["B", "1a", 0, 0, 0]]}}, "values": {"formation_energy_eV_per_atom": -0.35, "energy_above_hull_meV_per_atom": 54, "cohesive_energy_eV_per_atom": 4.85, "band_gap_eV": 0.0, "states_at_fermi_level_per_eV_per_atom": 0.37, "unenhanced_sommerfeld_coefficient_mJ_per_K2_per_mol_of_atoms": 0.87, "density_g_per_cm3": 10.95, "volume_Å3_per_atom": 13.27, "magnetic_order": "none", "formation_energy_with_spin_orbit_eV_per_atom": -0.34, "band_gap_with_spin_orbit_eV": 0.0, "states_at_fermi_level_with_spin_orbit_per_eV_per_atom": 0.36, "dimensions_of_bonding": 3, "is_polar": false, "nearest_neighbours_Å": {"Ir–B": 2.22, "Mg–Cu": 2.57}, "neighbours": {"Mg": "4 Cu at 2.57 Å, 1 B at 2.67 Å, 6 Ir (4 at 2.76 and 2 at 2.90 Å) and 2 Mg at 2.95 Å", "Ir": "2 B at 2.22 Å (83° apart), 2 Cu at 2.64 Å, 6 Mg (4 at 2.76 and 2 at 2.90 Å) and 4 Ir (2 at 2.88 and 2 at 2.95 Å)", "Cu": "6 Mg at 2.57 Å, 3 Ir at 2.64 Å and 2 Cu at 2.95 Å", "B": "6 Ir at 2.22 Å and 3 Mg at 2.67 Å"}, "lowest_mixture_of_other_formulas": [{"formula": "Mg2Ir2B", "space_group": "Immm", "share_of_atoms": 0.556, "formation_energy_eV_per_atom": -0.568, "structure_is_by_analogy": true}, {"formula": "Mg2IrCu3", "space_group": "R-3m", "share_of_atoms": 0.167, "formation_energy_eV_per_atom": -0.215, "structure_is_from": "Alexandria"}, {"formula": "Mg2Ir3", "space_group": "C2/m", "share_of_atoms": 0.139, "formation_energy_eV_per_atom": -0.377, "structure_is_from": "the Materials Project"}, {"formula": "Cu", "share_of_atoms": 0.139}], "energy_above_that_mixture_meV_per_atom": 54}, "repeats": [{"of": "relaxation and ground state", "report": ["VASP relaxed Mg₃Ir₃Cu₂B again in r²SCAN, from our DFT code's structure but with its own starting spins, with VASP's own PAW files and energies of the elements. Our DFT code's values are in brackets.", "It has space group P-62m, with a = 6.823 Å (6.831 Å), c = 2.956 Å (2.954 Å), and no atom shifted by more than 0.003 Å within the cell.", "Formation energy: −0.359 eV per atom (−0.350).", "Volume: 13.24 Å³ per atom (13.27).", "Gap: 0.00 eV (0.00)."], "run_times": {"this_calculation": ["The learned potential PET-OMat, finite-difference Hessian to precondition DFT's relaxation, 2 runs (9 atoms): 8 to 10 s each on 4 vCPUs (AMD EPYC)."]}}], "notes_on_the_results": {"notes": ["No lower state came from starting with parallel spins."]}, "run_times": {"relaxation_and_ground_state": ["The learned potential PET-MAD, first guess at the structure, which DFT may not use (9 atoms): 8 s on 4 vCPUs (AMD EPYC).", "Our DFT code, r²SCAN single point, 5 runs (9 atoms): from 9 s (300 k-points, spin-polarised, light settings) to 26 s (1,088 k-points) on 4 vCPUs (AMD EPYC), summing to 73 s.", "Our DFT code, r²SCAN relaxation (9 atoms, 468 k-points, 4 steps): 20 s on 4 vCPUs (AMD EPYC).", "Our DFT code, r²SCAN relaxation (9 atoms, 1,088 k-points, 4 steps): 12 s on 16 vCPUs (AMD EPYC).", "Our DFT code, r²SCAN single point with band energies (9 atoms, 468 k-points, bands at 176 k-points): 31 s on 4 vCPUs (AMD EPYC).", "Our DFT code, r²SCAN single point with density of states (9 atoms, 250 k-points, 2,000-point k-mesh for the density of states): 23 s on 4 vCPUs (AMD EPYC).", "Our DFT code, r²SCAN+SOC single point with density of states (9 atoms, 250 k-points, 2,000-point k-mesh for the density of states): 27 s on 16 vCPUs (AMD EPYC).", "Together these used 21 vCPU-minutes."]}}